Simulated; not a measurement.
{"formula": "Fe2Ti2O7", "space_group": "C2/m", "property": "quasiparticle band gap", "method": {"name": "G₀W₀ from r²SCAN, without phonons or spin–orbit coupling, but for the values that name the coupling", "program": "VASP 6.6.1", "known_error": "In our tests on 16 magnetic insulators of 3d metals, G₀W₀ from r²SCAN missed the measured gap, mostly an optical one, by 0.35 eV on average and by 1.1 at worst, and was usually too narrow."}, "notes": ["The d orbitals of Fe are filled as in the ground state, but neither r²SCAN nor G₀W₀ has a U.", "Excitations within a partly filled d shell can absorb light far below this gap.", "VASP gives the quasiparticle levels, in the ground state's magnetic order, and our own scripts extrapolate them in k-points and basis and interpolate them between k-points.", "Coordinates of k are in the reciprocal axes of the conventional cell.", "The remaining notes are on the crystal's structure and ground state.", "r²SCAN+U can choose the wrong magnetic order, or give one to a crystal that really has none."], "caution": "Some of these results are doubtful; see the notes after them.", "values": {"band_gap_eV": 3.19, "gap_type": "indirect, but nearly direct", "valence_top_at": "Γ", "conduction_bottom_at": "near k = (0.18, 0, −0.37)", "least_direct_gap_eV": 3.23, "least_direct_gap_at": "Γ", "numerical_error_eV": 0.08, "band_gap_with_spin_orbit_eV": 3.19, "band_gap_in_r²SCAN_eV": 1.78, "quasiparticle_weight_at_valence_top": 0.71, "quasiparticle_weight_at_conduction_bottom": 0.63}, "measured": ["Measured on Fe10Ti10O35 (phase not stated): optical gap 2.5 eV."], "structure": {"cell": {"a": 6.25, "b": 8.59, "c": 5.131, "beta": 100.99}, "sites": [["Fe", "4g", 0, 0.3132, 0], ["Ti", "4i", 0.2545, 0, 0.3928], ["O", "2c", 0, 0, 0.5], ["O", "4i", 0.4364, 0, 0.7383], ["O", "8j", 0.2259, 0.1796, 0.1964]], "relaxed_in": "r²SCAN+U (U = 2.5 eV on Fe and 1.4 eV on Ti)", "starting_structure": "a calculated one from the Alexandria database"}, "ground_state": {"method": "r²SCAN+U", "program": "our DFT code", "energy_above_hull_meV_per_atom": 91, "band_gap_eV": 2.66, "magnetic_order": "antiferromagnetic"}, "notes_on_the_results": {"notes": ["Other k-points, in another valley or along a flat band, lie so near an edge in energy that whether the gap is direct is too close to tell.", "By their charge within the atoms' spheres, at the nearest k-points that were calculated, the states at the top are 57% O p and 27% Fe d, and those at the bottom 79% Fe d. In these runs r²SCAN's own gap is 1.78 eV. The electrons' permittivity ε∞, in the RPA on r²SCAN's orbitals, is 5.3 on the finest mesh. The quasiparticles' weights Z are 0.71 at the top and 0.63 at the bottom.", "Convergence: meshes of 8 and 12 k-points, with the screening and the empty bands cut off at 100 eV, put the two edge states 3.44 eV apart. Extrapolating the mesh changes that by +0.01 eV, and extrapolating the basis by −0.26 eV. These steps are numerical, and only their sum is G₀W₀'s gap. The basis's effect was found on a coarse mesh, with cutoffs of up to 390 eV, and carried to these states by a fit on their orbitals. The gap's numerical error is about ±0.08 eV, mostly from the basis.", "With spin–orbit coupling and the spins along c, the gap is 3.19 eV. The shifts are those of like states in PBEsol+U, at the edges' k-points and others near them in energy. They are found in a fixed potential, so any reordering of the d orbitals is left out. Self-consistent r²SCAN+U was tried first, but didn't finish, or didn't reach this state or find its like levels."]}, "run_times": {"this_property": ["Our DFT code, r²SCAN+U single point with band energies (11 atoms, 288 k-points, bands at 3 k-points, spin-polarised): 17 s on 16 vCPUs (Intel Xeon)."]}}